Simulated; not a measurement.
{"film": "Ni", "face": "Ni(111)", "precursor": "Ni(acac)2", "co_reactants": ["CH3CH2OH"], "abbreviations": {"Hacac": "acetylacetone (enol), C5H8O2", "acac": "acetylacetonate, C5H7O2"}, "about": "A calculated cycle of thermal atomic layer deposition (ALD), in growth on one face of the film itself, so it says nothing of nucleation on another material. Its values are calculated, and use a measurement only where they say so. The precursor and the process may never have been tried, and volatility wasn't calculated. * marks an adsorbed species, (g) a gas and (s) a solid. Formulas show which atoms are joined, and no multiple bonds.", "caveat": "In rev-vdW-DF2's tests of this slab with Cl, CO and an adatom, a finer k-mesh than the energies' moved an energy of adsorption by up to 0.01 eV (0.8%), a wider cell (where the site was the same) by 0.007 eV (0.4%), and more held layers by 0.01 eV (0.6%), where the percentages are of those energies' mean size. r²SCAN+rVV10 makes the clean slab a stronger magnet than rev-vdW-DF2 does (0.81 μB an atom against 0.65), and can stand apart on it: counted from CH₄ and H₂, it puts a C atom 0.48 eV higher, against at most 0.13 on the pure metals without spin.", "series": ["Thermal ALD on Ni(111) with CH3CH2OH, in which the metal's precursor changes", "Thermal ALD on Ni(111) from Ni(acac)2, in which the co-reactant changes", "Thermal ALD from Ni(acac)2 and CH3CH2OH, in which the film or its face changes"], "conditions": "Ni(acac)2 at 10 Pa for 2 s, then CH3CH2OH at 100 Pa for 10 s, each followed by 5 s in vacuum.", "method": {"slab": "The slab was cut from the crystal at rev-vdW-DF2's lattice (a = 3.497 Å), and is 6.1 Å thick, with its lowest 50% of atoms held. It's a magnet in rev-vdW-DF2, with up to 0.7 μB on an atom, and the learned potentials that proposed its structures take no spin.", "dft": "Plane-wave PAW DFT in our DFT code. Each adsorbed fragment and each step was calculated alone on a slab about 11 to 14 Å wide. Learned potentials proposed poses and paths, and rev-vdW-DF2 gave the structures and the adsorbates' harmonic vibrations. r²SCAN+rVV10, optB88-vdW and RPBE are single points on those. optB88-vdW is close kin to rev-vdW-DF2, so their agreement shows little. RPBE has no dispersion, and can leave a molecule unbound on those structures, which acts as a false barrier to its landing, so its kinetics means little for bulky precursors.", "network": "The steps were listed by rule: the loss of each ligand, the scissions of small fragments, chosen transfers of H and of ligands, and the ways to volatile products. A step outside that list may be faster. A metal complex or silane that any of our cycles doses is taken only in the pose in which it lands, even where a step makes it on the face. Some have a form that is lower by 0.2 to about 2 eV, so such a step can be far too slow. A larger ligand breaks down only by the one or two routes that a rough search with the learned potential PET-MAD found easiest, and takes H in one order. That choice matters: for one Ru precursor, adding other cycles' carbon fragments cut the growth 7 to 600 times, and the precursor's own deposition thousands of times.", "rates": "Harmonic transition-state theory, on the adsorbates' own modes less a saddle's lowest, with those under 50 cm⁻¹ raised to that, and ideal gases with their full entropy. There's no tunnelling, and equivalent paths count once. Diffusion and a molecule's landing in its adsorbed state are assumed to have no barrier. An atom joins or leaves a solid, with no barrier, as a bare adatom. On a flat face a lone one usually lies well above the solid, so the last ligand may leave more easily at a real step or island. A metal atom can also do so with one of the face's O, as at a kink, and in a further run with one halogen. Either can give etching, which may or may not be real. Where DFT's layers of a compound film's own elements, or of Al or Zn, gather into islands, atoms also pass straight between those and the solids, which can speed etching as well as growth, though a step's values are a lone adatom's. Other atoms first have to leave theirs.", "simulation": "Our own mean-field rate equations, with 15 sites a nm² and nothing fitted to measurements, ran from the clean face for up to 100 cycles. Residues can go on building up for thousands, so even a growth that isn't marked as still changing may later fall, or stop. By-products never return, one with a metal, Si or B but no C or H leaves no faster than its vapour pressure in that functional allows (where it isn't also a reactant, and the calculated solids and 100 Pa of O2 can make it up; RPBE's is often many powers of ten above the others', and can give false etching), and the face keeps its structure. In a cycle, residues stay on top and block the face, and a solid that their chemical potentials favour is only noted. The precursor was also run by itself, on the steps that all its cycles on this face share, and once more with its metal's carbides, nitrides, oxides and phosphides free to grow and one atomic layer of the film within reach. Any carbon of its own can also become graphite, with no barrier, in a third such run, and in no other. In those three its own O, and its N except on a nitride, are crowded as its other fragments are. No other solid has a surface of its own, so the model can miss the growth of an oxide that ends a real window. The cycles ended sooner only where they repeated exactly, or were very slow to integrate. Any others are marked as still changing if their deposit varied by over 5% plus 0.005 atoms a nm² in the last 30, unless they swing. A swing's mean can depend on the time steps. Bare foreign adatoms that are under 1e-20 a site name no solid, unless the face also holds islands of them, or bare carbon chains.", "crowding": "A fragment's binding weakens as in DFT's layers of it, or of one with the same two or more atoms other than H, and steeply beyond the densest, which a small cell can make too sharp for a large ligand. Any other, and NH3, is raised by the layer's spreading pressure times its van der Waals footprint, and if it's volatile by at most its binding. Any attraction in DFT's layers is left out, unless single atoms gather into islands. A gas with a calculated vapour pressure counts as volatile above 1e-4 Pa, a sharp switch that can itself start or stop the growth. Only this cycle's own layers lend their curves, so another cycle on this face may crowd the same fragment differently. A molecule that may lie on top of the layer takes almost no room, so one that evaporates slowly can pile up past a layer. A metal complex's saddle is raised as its reactants are, and any other by the mean of its two sides. There are no hydrogen bonds between unlike species, so NH3 and H2O are hindered too much. In 5678 of our rev-vdW-DF2 calculations of a fragment or a saddle in a layer of another, made after this rule was chosen, the mean rise was 0.52 eV, and 0.80 eV by this rule, whose mean error was 0.50 eV (77% of the rises' mean size). 40% of those layers were of O, CO, Cl or F, and 75% on pure metals. A full layer can jam, since a step's products need their whole size in it, which can give a false lack of growth. Growth can be very sensitive to those sizes: making one residue 7% smaller cut one cycle's a hundredfold, and giving fragments that differ only in H their own sizes, in place of one, moved some onsets by over 200 K, in several functionals alike. The model also assumes that H crowds only H, that bare metal atoms crowd only each other, that a co-reactant's own O, N, halogen, Si, B, Al or Zn species crowd only each other (but for O beside a halide or oxide precursor), and that all the rest crowd each other. In DFT's layers those groups do crowd each other. The assumption stands in for a real layer's defects and for reactions on top of it, so the groups' amounts can add up to more than a real face holds. One further run has a single group. Where a layer was calculated in two cells, and its lone fragment binds more strongly in the wider one than in the narrower, that gain is left out, as is any smaller repulsion."}, "checks_against_measurements": ["This model missed our pass mark against published processes (70% of each outcome right, and temperatures within 50 K, better than guessing their median and 75% in order). So did an earlier version, whose cases guided its changes. It ran at its own doses, on flat faces, and is fitted to no case, but wasn't built blind to any. Growth counted, self-limited or not, at any temperature that the paper tried, unless one foreign solid stayed favoured. The figures are rev-vdW-DF2's. Its new cases are too few for a pass. Of 6 processes that grew the metal, it grew it in 3, but all of those are just old cases with one more dose. In 6 that grew an oxide or a nitride, it grew no metal, but nothing else either. For 7 precursors, its temperatures of decomposition were a mean 219 K from the published ones (42% of the absolute temperature; +162 K with its sign), or 120 K (23%; +40 K) if their carbon can become graphite, against 85 K for guessing their median. Many of the published ones are only upper bounds, and one is disputed. On the old cases, which are no test of the changes, it grew the metal in 19 of the 24 that did (RPBE in 4, and rev-vdW-DF2 in 2 if every adsorbate crowds every other), and wrongly in 3 of the 11 that didn't. It was off by 78 K (16%; +58 K) in 18 lowest reported temperatures of growth, against 47 K for guessing, and by 267 K (50%; +255 K) in 8 of decomposition, or 126 K (24%; +37 K) with graphite, against 86 K. Temperatures outside 50 to 650 °C count as those ends, and without graphite 9 of the 15 precursors didn't decompose below 650 °C. Most of the processes that grew the metal burn the ligands of Ru, Rh or Ir, and none confirms the model's growth from a chloride, or of a silicide or an aluminide.", "The model also missed our pass mark on published processes for Co, Cu, Ni, Pt, W and four nitrides, with no silicide or aluminide among them. They were listed beforehand, but the model was then changed after runs on closely related cycles, and a few weren't calculated. In rev-vdW-DF2 it grew the metal in 13 of 15 that did (7 if every adsorbate crowds every other, and 4 in RPBE), though two of those were only a Cu precursor's own decomposition. The count stayed at 13 until more of nitrogen's steps were added, which made it 14, but that came after these results had been seen, so the gain is no test. It grew the metal in just 2 of 12 more that had been set aside as poorer tests. It grew a conducting nitride in 2 of 10 that did, and only from 450 °C. Of 28 that gave an oxide, another nitride or nothing, it wrongly grew the conductor in 11 (4 with that crowding), and nothing in 14. With O₂ or O₃ as the only co-reactant, all 12 processes of Co, Cu, Ni and W really gave oxides, but it gave the metal in 7. It was off by a mean 122 K (23% of the absolute temperature; +89 K with its sign) in 11 lowest reported temperatures of growth, most of all on the nitrides, against 79 K for guessing their median. In 11 temperatures of decomposition, many only bounds and none on Cu or Ni, it was off by 264 K (51%; +264 K), or 135 K (26%; +84 K) with graphite, against 66 K. Those figures count as 650 °C the 2 that didn't grow below that, and the 7 that didn't decompose (1 with graphite).", "Against the tabulated enthalpies of 26 whole reactions of 12 precursors (halides, carbonyls and RuO₄), for each molecule of precursor, the mean absolute error was 1.57 eV (47% of the mean size) in rev-vdW-DF2, 1.59 (47%) in r²SCAN+rVV10, 1.94 (57%) in optB88-vdW and 1.76 (52%) in RPBE. Every one was too far uphill in every method, so the methods' spread doesn't show this error. VASP repeated three of them in all but RPBE, and was a further 0.05 to 0.36 eV uphill (2% to 13% of the error). In rev-vdW-DF2, 93 differences between them of over 0.3 eV (5.1 on average) were 15% off, and 95% had the right sign. So rev-vdW-DF2 missed our pass mark (0.5 eV and 15%). For 3 that burn two precursors' ligands, the mean absolute error was 5.53 eV (8.9% of the mean size) in rev-vdW-DF2, 4.46 (7.1%) in r²SCAN+rVV10, 5.67 (9.1%) in optB88-vdW and 4.88 (7.8%) in RPBE. So rev-vdW-DF2 missed our pass mark (the same).", "Against 15 barriers of small molecules on Ru, Rh, Ir and NiAl, derived from measurements (three are those of functionals that match molecular beams, one of them RPBE), the mean absolute error was 0.41 eV (46% of the mean size) in rev-vdW-DF2, 0.50 (55%) in r²SCAN+rVV10, 0.35 (39%) in optB88-vdW and 0.16 (18%) in RPBE. On average rev-vdW-DF2 put the 7 from the gas 0.56 eV (77%) too low, the 5 splittings on the surface 0.29 eV (31%) too low and the 3 recombinations 0.28 eV (22%) too high. In rev-vdW-DF2, 29 differences between them of over 0.2 eV (0.87 on average) were 58% off, and 86% had the right sign. So rev-vdW-DF2 missed our pass mark (0.2 eV and 25%, with differences under 50% off and 85% right in sign). RPBE met it. Trends between faces are barely tested. No measured case had a halogen, a precursor or a large ligand, or was on Mo or a silicide.", "Against 9 binding energies of H, O and small molecules on Ru, Rh and Ir, derived from measurements, the mean absolute error was 0.33 eV (29% of the mean size) in rev-vdW-DF2, 0.49 (43%) in r²SCAN+rVV10, 0.33 (29%) in optB88-vdW and 0.29 (25%) in RPBE. In rev-vdW-DF2, all of them were too strong. RPBE's error is mostly that of NH₃ and two alkanes, which it binds too weakly or not at all. In rev-vdW-DF2, 7 differences between them of over 0.2 eV (0.61 on average) were 25% off, and 100% had the right sign. So rev-vdW-DF2 missed our pass mark (0.2 eV and 25%, with differences under 50% off and 85% right in sign). Trends between faces are barely tested. No measured case had a halogen, a precursor or a large ligand, or was on Mo or a compound."], "this_network": {"fragments": 57, "steps": {"with a saddle": 85, "with no saddle on their lowest proposed path": 1}, "layers": 11}, "how_steps_are_given": "Each functional's list is the reaction energy and the barrier (electronic, in eV), and log10 of the rate constant per second at 200, 300 and 400 °C. All are for the bare face, and count from reactants that lie apart, so crowding changes them. A rate is the constant times each reactant's coverage, and a landing's is for one site at its dose's pressure. The bonds and the prefactor are rev-vdW-DF2's, and the prefactor goes with the electronic barrier at 300 °C. The lists of fastest steps rank only scissions, chosen transfers and desorption, and not additions or most other reverse steps, which may be faster.", "cycle": {"simulation": "rev-vdW-DF2's at 400 °C", "outcome": "no growth of Ni, with solid C favoured", "route": "A closed route for one unit of film, which doesn't run at any useful rate. It's pieced together from the commonest steps in any of that simulation's cycles, with a preference for taking up a co-reactant and for ordinary by-products.", "net": {"reaction": "Ni(acac)2(g) + CH3CH2OH(g) → Ni(s) + 2 Hacac(g) + CH2CHOH(g)", "electronic energy, and free energy at 200, 300 and 400 °C with each gas at 1 bar, in eV": {"rev-vdW-DF2": [0.73, -0.28, -0.47, -0.65], "r²SCAN+rVV10": [1.07, 0.05, -0.13, -0.31], "optB88-vdW": [0.93, -0.09, -0.27, -0.45], "RPBE": [0.6, -0.41, -0.59, -0.77]}, "agreement": "The functionals agree on the sign at 300 °C, where they differ by up to 0.46 eV, or 126% of its mean size.", "by_other_methods": {"about": "Enthalpy at 298 K, partly from measurement. The gases and the solid's free atoms are in each method, in Gaussians, with rev-vdW-DF2's vibrations. The atoms condense by their elements' measured enthalpies of sublimation (CRC Handbook, 2000), and a compound forms from its elements in rev-vdW-DF2. It has no spin–orbit coupling, whose lowering of a heavy atom would put deposition further downhill. No rate or simulation uses it. Against the tabulated enthalpies of 12 reductions of gaseous halides and oxides by H₂, the mean absolute error was 0.46 eV (20% of the mean size) in ωB97M-V, 0.55 (23%) in ωB97M(2) and 0.35 (15%) in CCSD(T). So ωB97M-V missed our pass mark (0.5 eV and 15%). On the 26 reactions by which the slabs' methods were checked, the mean absolute error was 0.72 eV (21% of the mean size) in ωB97M-V, 0.85 (25%) in ωB97M(2) and 0.32 (9.4%) in CCSD(T). On the 3 that burn ligands, the mean absolute error was 1.68 eV (2.7% of the mean size) in ωB97M-V, 1.68 (2.7%) in ωB97M(2) and 0.32 (2.1%) in CCSD(T) (on the 1 that gave a value). No scored case had Rh or Ir. The double hybrid ωB97M(2) can break down on Ni and Co complexes: it gives 4.0 eV for Ni(CO)4 → Ni + 4 CO, over twice CCSD(T)'s 1.9. No scored case had Co.", "enthalpy_at_25_°C_eV": {"CCSD(T)": 1.04, "ωB97M-V": 0.55, "ωB97M(2)": 1.3}}}, "doses": [{"dose": "Ni(acac)2", "sum": "Ni(acac)2(g) + 2 CHC* → Ni(s) + 2 Hacac(g) + 2 C2*", "steps": [{"step": "Ni(acac)2(g) → Ni(acac)2*", "rev-vdW-DF2": [-2.17, 0.0, 3.7, 3.7, 3.6], "r²SCAN+rVV10": [-2.93, 0.0, 3.7, 3.7, 3.6], "optB88-vdW": [-2.18, 0.0, 3.7, 3.7, 3.6], "RPBE": [1.53, 1.53, -20.2, -17.4, -15.4]}, {"step": "Ni(acac)2* → Ni(acac)* + acac*", "note": "Its lowest proposed path only rose, with no saddle, so the barrier is a lower bound for that path.", "rev-vdW-DF2": [0.31, 0.6, 7.4, 8.6, 9.4], "r²SCAN+rVV10": [0.21, 0.39, 9.7, 10.5, 11.1], "optB88-vdW": [0.26, 0.52, 8.3, 9.3, 10.0], "RPBE": [-0.87, 0.25, 11.2, 11.7, 12.1], "log10_prefactor": 13.9}, {"step": "Ni(acac)* → Ni* + acac*", "rev-vdW-DF2": [0.36, 0.71, 4.5, 5.6, 6.5], "r²SCAN+rVV10": [0.31, 0.67, 4.8, 6.0, 6.8], "optB88-vdW": [0.48, 0.82, 3.3, 4.7, 5.7], "RPBE": [1.34, 1.74, -6.5, -3.4, -1.2], "bonds_at_the_saddle": "Ni–O 2.44 Å", "log10_prefactor": 11.9}, {"step": "CHC* → C2* + H*", "times": "2", "rev-vdW-DF2": [0.51, 1.3, 1.0, 3.1, 4.7], "r²SCAN+rVV10": [0.42, 1.28, 1.2, 3.3, 4.8], "optB88-vdW": [0.53, 1.35, 0.4, 2.6, 4.2], "RPBE": [0.57, 1.35, 0.4, 2.7, 4.3], "bonds_at_the_saddle": "C–H 1.46 Å", "log10_prefactor": 14.5}, {"step": "acac* + H* → Hacac*", "times": "2", "rev-vdW-DF2": [0.47, 1.11, 2.2, 4.2, 5.6], "r²SCAN+rVV10": [0.71, 1.39, -0.7, 1.8, 3.6], "optB88-vdW": [0.45, 1.13, 2.0, 4.0, 5.5], "RPBE": [0.28, 1.03, 3.0, 4.9, 6.2], "bonds_at_the_saddle": "O–H 1.39 Å", "log10_prefactor": 14.0}, {"step": "Hacac* → Hacac(g)", "times": "2", "rev-vdW-DF2": [1.13, 1.13, 7.1, 9.1, 10.5], "r²SCAN+rVV10": [1.55, 1.55, 2.7, 5.5, 7.4], "optB88-vdW": [1.15, 1.15, 7.0, 9.0, 10.4], "RPBE": [-0.7, 0.0, 13.0, 13.1, 13.1], "log10_prefactor": 19.1}, {"step": "Ni* → Ni(s)", "reaction_energy_eV": {"rev-vdW-DF2": -1.17, "r²SCAN+rVV10": -1.26, "optB88-vdW": -1.11, "RPBE": -1.05}}]}, {"dose": "CH3CH2OH", "sum": "CH3CH2OH(g) + 2 C2* → CH2CHOH(g) + 2 CHC*", "steps": [{"step": "CH3CH2OH(g) → CH3CH2OH*", "rev-vdW-DF2": [-0.65, 0.0, 5.1, 5.0, 5.0], "r²SCAN+rVV10": [-0.83, 0.0, 5.1, 5.0, 5.0], "optB88-vdW": [-0.73, 0.0, 5.1, 5.0, 5.0], "RPBE": [0.07, 0.07, 0.4, 0.8, 1.0]}, {"step": "CH3CH2OH* → CH3CHOH* + H*", "rev-vdW-DF2": [0.07, 0.77, 6.4, 7.5, 8.3], "r²SCAN+rVV10": [0.12, 0.95, 4.4, 5.9, 6.9], "optB88-vdW": [0.15, 0.87, 5.3, 6.6, 7.6], "RPBE": [0.38, 0.88, 5.2, 6.5, 7.5], "bonds_at_the_saddle": "C–H 1.60 Å", "log10_prefactor": 14.3}, {"step": "CH3CHOH* → CH2CHOH* + H*", "rev-vdW-DF2": [-0.29, 0.48, 9.4, 10.0, 10.5], "r²SCAN+rVV10": [-0.29, 0.49, 9.3, 10.0, 10.4], "optB88-vdW": [-0.14, 0.63, 7.8, 8.7, 9.3], "RPBE": [-0.07, 0.72, 6.9, 7.9, 8.7], "bonds_at_the_saddle": "C–H 1.46 Å", "log10_prefactor": 14.3}, {"step": "CH2CHOH* → CH2CHOH(g)", "rev-vdW-DF2": [1.07, 1.07, 5.9, 7.8, 9.2], "r²SCAN+rVV10": [1.24, 1.24, 4.2, 6.4, 8.0], "optB88-vdW": [0.99, 0.99, 6.7, 8.5, 9.8], "RPBE": [0.09, 0.09, 13.0, 13.1, 13.1], "log10_prefactor": 17.3}, {"step": "C2* + H* → CHC*", "times": "2", "rev-vdW-DF2": [-0.51, 0.79, 5.5, 6.9, 7.9], "r²SCAN+rVV10": [-0.42, 0.86, 4.7, 6.3, 7.4], "optB88-vdW": [-0.53, 0.82, 5.1, 6.6, 7.6], "RPBE": [-0.57, 0.78, 5.6, 7.0, 7.9], "bonds_at_the_saddle": "C–H 1.46 Å", "log10_prefactor": 13.8}]}]}, "competing_reactions": {"fastest_steps_of_each_reactant_and_ligand": {"Ni(acac)2*": [{"step": "Ni(acac)2* → Ni(CH3C(O)CHC(CH2)O)(acac)* + H*", "rev-vdW-DF2": [-0.3, 0.44, 10.3, 10.9, 11.4], "r²SCAN+rVV10": [-0.62, 0.17, 13.0, 13.1, 13.1], "optB88-vdW": [-0.28, 0.49, 9.8, 10.5, 11.0], "RPBE": [-0.27, 0.43, 10.5, 11.1, 11.5], "bonds_at_the_saddle": "C–H 1.45 Å", "log10_prefactor": 14.8}, {"step": "Ni(acac)2* → Ni(acac)* + acac*", "values": "as above"}, {"step": "Ni(acac)2* + H* → Ni(acac)* + Hacac*", "note": "Its top is the highest of several saddles.", "rev-vdW-DF2": [0.78, 1.18, 0.7, 3.1, 4.9], "r²SCAN+rVV10": [0.92, 1.28, -0.3, 2.3, 4.2], "optB88-vdW": [0.71, 1.09, 1.6, 3.9, 5.5], "RPBE": [-0.58, 0.56, 7.3, 8.6, 9.5], "bonds_at_the_saddle": "Ni–O 2.45 Å, O–H 0.99 Å", "log10_prefactor": 13.6}, {"step": "Ni(acac)2* → Ni(acac)2(g)", "rev-vdW-DF2": [2.17, 2.17, -2.7, 1.5, 4.3], "r²SCAN+rVV10": [2.93, 2.93, -10.7, -5.2, -1.3], "optB88-vdW": [2.18, 2.18, -2.7, 1.4, 4.3], "RPBE": [-1.53, 0.0, 13.0, 13.1, 13.1], "log10_prefactor": 20.6}], "CH3CH2OH*": [{"step": "acac* + CH3CH2OH* → Hacac* + CH3CH2O*", "rev-vdW-DF2": [-0.17, 0.11, 12.2, 12.1, 12.1], "r²SCAN+rVV10": [-0.16, 0.04, 12.9, 12.8, 12.7], "optB88-vdW": [-0.16, 0.15, 11.8, 11.8, 11.9], "RPBE": [-0.07, 0.42, 8.8, 9.4, 9.8], "bonds_at_the_saddle": "O–H 1.19 Å, O–H 1.21 Å", "log10_prefactor": 13.1}, {"step": "CH3CH2OH* → CH3CH2OH(g)", "rev-vdW-DF2": [0.65, 0.65, 9.9, 10.9, 11.6], "r²SCAN+rVV10": [0.83, 0.83, 8.0, 9.4, 10.3], "optB88-vdW": [0.73, 0.73, 9.1, 10.3, 11.1], "RPBE": [-0.07, 0.0, 13.0, 13.1, 13.1], "log10_prefactor": 16.7}, {"step": "CH3CH2OH* → CH3CHOH* + H*", "values": "as above"}], "acac*": [{"step": "acac* + CH3CH2OH* → Hacac* + CH3CH2O*", "values": "as above"}, {"step": "acac* → CH3C(O)CHC(CH2)O* + H*", "rev-vdW-DF2": [-0.05, 0.72, 7.3, 8.4, 9.2], "r²SCAN+rVV10": [-0.11, 0.85, 5.8, 7.2, 8.2], "optB88-vdW": [0.0, 0.74, 7.0, 8.2, 9.0], "RPBE": [0.05, 0.65, 7.9, 8.9, 9.7], "bonds_at_the_saddle": "C–H 1.47 Å", "log10_prefactor": 14.7}]}, "the_precursor_alone": {"about": "One dose and purge of the precursor on the clean face at 400 °C, in rev-vdW-DF2's simulation.", "gases_given_off_less_taken_up_per_nm2": {"H2(g)": 11, "CO(g)": 6.3, "Ni(acac)2(g)": -1.6, "CH2CO(g)": 0.056}, "left_on_each_nm2": {"C2*": 4.7, "C*": 0.093}, "one_of_its_routes": "Ni(acac)2(g) → Ni(s) + 4 CO(g) + 7 H2(g) + 3 C2*", "steps": [{"step": "Ni(acac)2(g) → Ni(acac)2*", "values": "as above"}, {"step": "Ni(acac)2* → Ni(CH3C(O)CHC(CH2)O)(acac)* + H*", "values": "as above"}, {"step": "Ni(CH3C(O)CHC(CH2)O)(acac)* → Ni(acac)* + CH3C(O)CHC(CH2)O*", "rev-vdW-DF2": [0.56, 0.98, 3.1, 5.0, 6.2], "r²SCAN+rVV10": [0.72, 1.06, 2.3, 4.2, 5.6], "optB88-vdW": [0.54, 0.96, 3.4, 5.2, 6.4], "RPBE": [-0.55, 0.63, 6.8, 8.0, 8.8], "bonds_at_the_saddle": "Ni–O 2.53 Å", "log10_prefactor": 13.6}, {"step": "Ni(acac)* → Ni(CH3C(O)CHC(CH2)O)* + H*", "rev-vdW-DF2": [-0.26, 0.46, 8.8, 9.4, 9.8], "r²SCAN+rVV10": [-0.41, 0.36, 9.8, 10.2, 10.5], "optB88-vdW": [-0.16, 0.6, 7.3, 8.1, 8.7], "RPBE": [0.6, 1.32, -0.3, 1.8, 3.3], "bonds_at_the_saddle": "C–H 1.45 Å", "log10_prefactor": 13.4}, {"step": "Ni(CH3C(O)CHC(CH2)O)* → Ni* + CH3C(O)CHC(CH2)O*", "rev-vdW-DF2": [0.57, 0.85, 4.1, 5.7, 6.8], "r²SCAN+rVV10": [0.6, 0.94, 3.2, 4.9, 6.1], "optB88-vdW": [0.65, 0.84, 4.2, 5.8, 6.8], "RPBE": [0.79, 0.92, 3.3, 5.0, 6.2], "bonds_at_the_saddle": "Ni–O 2.52 Å", "log10_prefactor": 13.1}, {"step": "CH3C(O)CHC(CH2)O* → CH2C(O)CHC(CH2)O* + H*", "times": "2", "rev-vdW-DF2": [-0.03, 0.59, 7.7, 8.6, 9.2], "r²SCAN+rVV10": [-0.01, 0.77, 5.8, 7.0, 7.9], "optB88-vdW": [0.06, 0.66, 7.0, 8.0, 8.7], "RPBE": [0.25, 0.73, 6.3, 7.4, 8.2], "bonds_at_the_saddle": "C–H 1.47 Å", "log10_prefactor": 13.8}, {"step": "CH2C(O)CHC(CH2)O* → CH2C(O)CHCO* + CH2*", "times": "2", "rev-vdW-DF2": [0.37, 0.98, 4.1, 5.8, 7.0], "r²SCAN+rVV10": [0.48, 1.06, 3.2, 5.1, 6.4], "optB88-vdW": [0.49, 1.02, 3.7, 5.4, 6.7], "RPBE": [0.43, 0.96, 4.3, 5.9, 7.1], "bonds_at_the_saddle": "C–C 2.04 Å", "log10_prefactor": 14.4}, {"step": "CH2C(O)CHCO* → CH2C(CH)O* + CO*", "times": "2", "rev-vdW-DF2": [-0.39, 0.61, 7.4, 8.5, 9.2], "r²SCAN+rVV10": [-0.12, 0.84, 4.9, 6.4, 7.5], "optB88-vdW": [-0.4, 0.62, 7.3, 8.4, 9.2], "RPBE": [-0.54, 0.52, 8.3, 9.2, 9.9], "bonds_at_the_saddle": "C–C 1.86 Å", "log10_prefactor": 13.8}, {"step": "CH2C(CH)O* → CH2CO* + CH*", "times": "2", "rev-vdW-DF2": [-0.19, 0.53, 8.0, 9.0, 9.7], "r²SCAN+rVV10": [0.01, 0.6, 7.3, 8.4, 9.2], "optB88-vdW": [-0.16, 0.54, 7.9, 8.9, 9.6], "RPBE": [-0.27, 0.49, 8.5, 9.4, 10.0], "bonds_at_the_saddle": "C–C 1.92 Å", "log10_prefactor": 13.7}, {"step": "CH2CO* → CHCO* + H*", "times": "2", "rev-vdW-DF2": [-0.42, 0.43, 10.0, 10.6, 11.0], "r²SCAN+rVV10": [-0.39, 0.49, 9.4, 10.1, 10.6], "optB88-vdW": [-0.33, 0.55, 8.8, 9.6, 10.2], "RPBE": [-0.35, 0.49, 9.4, 10.0, 10.5], "bonds_at_the_saddle": "C–H 1.39 Å", "log10_prefactor": 14.4}, {"step": "CHCO* → CO* + CH*", "times": "2", "rev-vdW-DF2": [-0.83, 0.31, 10.2, 10.8, 11.2], "r²SCAN+rVV10": [-0.58, 0.49, 8.3, 9.2, 9.8], "optB88-vdW": [-0.88, 0.3, 10.3, 10.9, 11.2], "RPBE": [-0.91, 0.24, 10.9, 11.4, 11.7], "bonds_at_the_saddle": "C–C 1.80 Å", "log10_prefactor": 13.5}, {"step": "CO* → CO(g)", "times": "4", "rev-vdW-DF2": [2.01, 2.01, -4.7, -1.1, 1.4], "r²SCAN+rVV10": [2.03, 2.03, -4.9, -1.3, 1.2], "optB88-vdW": [1.93, 1.93, -3.9, -0.4, 2.0], "RPBE": [1.48, 1.48, 1.0, 3.6, 5.4], "log10_prefactor": 16.5}, {"step": "CH2* → CH* + H*", "times": "2", "rev-vdW-DF2": [-0.38, 0.29, 10.8, 11.2, 11.5], "r²SCAN+rVV10": [-0.29, 0.35, 10.0, 10.6, 11.0], "optB88-vdW": [-0.36, 0.31, 10.5, 10.9, 11.3], "RPBE": [-0.33, 0.32, 10.4, 10.9, 11.3], "bonds_at_the_saddle": "C–H 1.67 Å", "log10_prefactor": 13.7}, {"step": "2 CH* → C2H2*", "times": "3", "rev-vdW-DF2": [-0.32, 0.75, 5.0, 6.5, 7.4], "r²SCAN+rVV10": [-0.52, 0.66, 6.0, 7.3, 8.1], "optB88-vdW": [-0.28, 0.78, 4.6, 6.1, 7.2], "RPBE": [-0.31, 0.78, 4.7, 6.2, 7.2], "bonds_at_the_saddle": "C–C 1.90 Å", "log10_prefactor": 13.0}, {"step": "C2H2* → CHC* + H*", "times": "3", "rev-vdW-DF2": [0.31, 1.13, 2.9, 4.8, 6.1], "r²SCAN+rVV10": [0.29, 1.13, 2.9, 4.8, 6.2], "optB88-vdW": [0.34, 1.17, 2.4, 4.4, 5.8], "RPBE": [0.39, 1.24, 1.7, 3.9, 5.3], "bonds_at_the_saddle": "C–H 1.77 Å", "log10_prefactor": 14.7}, {"step": "CHC* → C2* + H*", "times": "3", "values": "as above"}, {"step": "2 H* → H2*, with no saddle by assumption", "times": "7", "note": "Many starts of H2* fell apart as they relaxed on the learned potential PET-MAD, so the simulation lets it split and rejoin with no saddle, beside any path that has one. DFT didn't test that.", "reaction_energy_eV": {"rev-vdW-DF2": 0.82, "r²SCAN+rVV10": 0.85, "optB88-vdW": 0.79, "RPBE": 0.76}}, {"step": "H2* → H2(g)", "times": "7", "rev-vdW-DF2": [0.26, 0.26, 11.8, 12.2, 12.4], "r²SCAN+rVV10": [0.35, 0.35, 10.9, 11.4, 11.7], "optB88-vdW": [0.2, 0.2, 12.5, 12.7, 12.9], "RPBE": [0.0, 0.0, 13.0, 13.1, 13.1], "log10_prefactor": 14.4}, {"step": "Ni* → Ni(s)", "values": "as above"}]}, "by_thermodynamics": {"about": "Each reactant's most favourable overall reaction by itself or with the film, whatever its rate, among the calculated solids and this network's gases, by rev-vdW-DF2's free energy at 300 °C.", "Ni(acac)2": {"reaction": "Ni(acac)2(g) → Ni(s) + 9/2 C(s) + 2 CO2(g) + 7/2 CH4(g)", "electronic energy, and free energy at 200, 300 and 400 °C with each gas at 1 bar, in eV": {"rev-vdW-DF2": [-2.75, -5.83, -6.41, -6.97], "r²SCAN+rVV10": [-2.54, -5.63, -6.2, -6.77], "optB88-vdW": [-2.71, -5.79, -6.37, -6.93], "RPBE": [-3.05, -6.14, -6.71, -7.27]}, "agreement": "The functionals agree on the sign at 300 °C, where they differ by up to 0.51 eV, or 8% of its mean size."}, "CH3CH2OH": {"reaction": "CH3CH2OH(g) → 1/2 CO2(g) + 3/2 CH4(g)", "electronic energy, and free energy at 200, 300 and 400 °C with each gas at 1 bar, in eV": {"rev-vdW-DF2": [-0.68, -1.36, -1.48, -1.6], "r²SCAN+rVV10": [-0.68, -1.36, -1.48, -1.6], "optB88-vdW": [-0.71, -1.4, -1.52, -1.63], "RPBE": [-0.92, -1.61, -1.72, -1.84]}, "agreement": "The functionals agree on the sign at 300 °C, where they differ by up to 0.24 eV, or 15% of its mean size."}}, "decomposition_in_the_gas": {"method": "Single points in Gaussian bases in our DFT code, on PBE0-D3(BJ) structures, for the single steps that a search with the learned potential OrbMol-v2 found likeliest. Saddles have transition-state theory's rates, and bonds that break without one a ceiling, from rejoining at every collision. The rates are for 10 Pa of the vapour in 100 Pa of N2, and are forward ones alone, so less is lost where the products rejoin. Surfaces, chains and routes of several steps aren't counted, and can be far faster. Against 5 measured rates of silanes' and aluminium alkyls' eliminations at high pressure, the rates were off by a mean factor of 18.1 in ωB97M-V, 19.8 in PBE0-D3(BJ) and 86.0 in r²SCAN-D4. As free-energy barriers, in ωB97M-V, 8 differences between them of over 0.2 eV (0.68 on average) were 29% off, and 100% had the right sign. So ωB97M-V missed our pass mark (tenfold, with differences under 50% off and 85% right in sign). No transition metal's rate was checked, nor the slowing at low pressure. These rates aren't in the simulation.", "Ni(acac)2": {"fastest_at_400_°C": "Ni(acac)2 → Ni(acac)(CH3) + CH3C(O)CHCO", "doubts": ["Some of these results are doubtful; see the notes after them."], "log10 of a ceiling on the calculated channels' forward rate per second at 200, 300 and 400 °C": {"ωB97M-V": [-10.2, -6.0, -3.0], "PBE0-D3(BJ)": [-9.4, -5.3, -2.4], "r²SCAN-D4": [-10.0, -4.3, -0.3], "ωB97M(2)": [-12.4, -6.2, -1.9], "CCSD(T)": [-10.5, -4.7, -0.6]}, "notes_on_the_results": {"doubts": ["The fastest channel, Ni(acac)2 → Ni(acac)(CH3) + CH3C(O)CHCO, needs a change of spin, so its real rate may be lower by many powers of ten.", "ωB97M-V's barrier of Ni(acac)2 → Ni(acac)(CH3) + CH3C(O)CHCO is 31 kJ/mol above CCSD(T)'s 192 (both electronic), so the main value is unsure."]}}, "CH3CH2OH": {"fastest_at_400_°C": "CH3CH2OH → C2H4 + H2O", "log10 of the calculated channels' forward rate per second at 200, 300 and 400 °C": {"ωB97M-V": [-16.4, -11.2, -7.5], "PBE0-D3(BJ)": [-16.1, -10.9, -7.2], "r²SCAN-D4": [-14.7, -9.7, -6.2], "ωB97M(2)": [-16.9, -11.6, -7.8], "CCSD(T)": [-17.1, -11.8, -7.9]}}}}, "simulated_growth": {"about": "Simulated every 25 °C. Growth is the metal's atoms a nm² in the last cycle, and counts from 0.15. It's unlimited, as in chemical vapour deposition, if it's over 30 or if a dose of the precursor by itself still deposits over a quarter as much after 200 to 1,900 s of it, on the shared steps, which lack any traps or routes that this cycle's add. That deposit may then still be changing, by tenfold or more. What one reactant deposits otherwise is named at about that share, and etching is a net loss of the metal. Such rates assume an endless supply of gas. Self-limited growth needn't be saturated, since the cycle may clear the residues that stop a reactant by itself. A window is where growth is self-limited, the metal's share of the deposit is within 9 at.% of the film's, the precursor doesn't go on depositing with its residues, and no foreign solid is named. One is named only if it's favoured at the end of every dose (in unlimited growth, of the precursor's), among the elements and the incomplete set of compounds, nearly all binary, that were calculated. The face also has to hold over one atom a nm² of each of its foreign elements, even if only in whole ligands, so a solid may be favoured within a window too. Of several, the one that gains most for each of its atoms is named, though another may be more stable. All four functionals put every checked deposition from a halide, a carbonyl or RuO4 too far uphill, by about half of its enthalpy's mean size, so a lack of growth, or etching, may be false even where they agree.", "doubt": "With no Hubbard U, rev-vdW-DF2 forms NiO from its elements with a static energy of -1.50 eV, 40% less in size than r²SCAN+rVV10's -2.51, so it may miss an oxide. The precursor's carbon has no sink in the model's main runs, so any that stays shuts the face, and limits the growth by assumption. A lack of deposition by the precursor alone, or a window's upper end, is therefore no sign that it's stable. In the other limit, if its carbon can also become graphite with no barrier, which may be too easy, the precursor alone first goes on depositing at 225 °C in rev-vdW-DF2. Only bare C atoms and chains become graphite, so any other fragments can jam the face, and delay that by over 100 K.", "rev-vdW-DF2": {"outcomes": {"50 to 650 °C": "no growth of Ni, with solid C favoured"}, "°C": [100, 150, 200, 250, 300, 350, 400], "Ni in a cycle": [0, 0, 0, 0, 0, 0, 0], "Ni from the precursor alone, with no sink for its carbon": [0, 0, 0, 0, 0, 0, 0], "Ni from the precursor alone, if its residues can form solids, and its carbon graphite, with no barrier": [0, 0, 0.069, 2.1, 30, 280, 1900], "C left in broken ligands by its first dose": [9.5, 9.5, 9.4, 9.0, 9.5, 9.5, 9.5], "at_400_°C_where_the_cycles_give_no_growth": {"left_on_each_nm2": {"C2*": 4.7, "C*": 0.093}, "most_limiting_step": "C2H2* → C2H2(g), in the dose and purge of CH3CH2OH. Its barrier on the bare face is 2.83 eV. Made ten times faster both ways, it raises the growth a few cycles later from 0.0018 to 0.0071, the most of 30 tried that pile up no residue. Over the last 20 of 200 more cycles the mean growth is 0.0071 with that haste, and 0.0018 without."}}, "r²SCAN+rVV10": {"outcomes": {"50 to 650 °C": "no growth of Ni, with solid C favoured"}, "°C": [100, 150, 200, 250, 300, 350, 400], "Ni in a cycle": [0, 0, 0, 0, 0, 0, 0], "Ni from the precursor alone, with no sink for its carbon": [0, 0, 0, 0, 0, 0, 0], "Ni from the precursor alone, if its residues can form solids, and its carbon graphite, with no barrier": [0, 0.014, 0.41, 8.4, 110, 990, 6300], "C left in broken ligands by its first dose": [8.1, 9.5, 9.5, 9.5, 9.5, 9.5, 9.5], "at_400_°C_where_the_cycles_give_no_growth": {"left_on_each_nm2": {"C2*": 4.7}, "most_limiting_step": "C2H2* → C2H2(g), in the dose and purge of CH3CH2OH. Its barrier on the bare face is 2.99 eV. Made ten times faster both ways, it raises the growth a few cycles later from 0.0005 to 0.0036, the most of 23 tried that pile up no residue. Over the last 20 of 200 more cycles the mean growth is 0.0037 with that haste, and 0.0005 without."}}, "optB88-vdW": {"outcomes": {"50 to 550 °C": "no growth of Ni, with solid C favoured", "575 to 650 °C": "self-limited growth, with solid C favoured"}, "°C": [100, 150, 200, 250, 300, 350, 400], "Ni in a cycle": [0, 0, 0, 0, 0, 0, 0.011], "Ni from the precursor alone, with no sink for its carbon": [0, 0, 0, 0, 0, 0, 0], "Ni from the precursor alone, if its residues can form solids, and its carbon graphite, with no barrier": [0, 0.018, 0.35, 8.0, 100, 850, 5300], "C left in broken ligands by its first dose": [9.7, 9.5, 9.4, 9.4, 9.5, 9.5, 9.5], "at_400_°C_where_the_cycles_give_no_growth": {"left_on_each_nm2": {"C2*": 4.7, "C*": 0.14}, "most_limiting_step": "C2H2* → C2H2(g), in the dose and purge of CH3CH2OH. Its barrier on the bare face is 2.65 eV. Made ten times faster both ways, it raises the growth a few cycles later from 0.011 to 0.074, the most of 32 tried that pile up no residue. Over the last 20 of 200 more cycles the mean growth is 0.074 with that haste, and 0.011 without."}}, "RPBE": {"outcomes": {"50 to 650 °C": "no growth of Ni"}, "°C": [100, 150, 200, 250, 300, 350, 400], "Ni in a cycle": [0, 0, 0, 0, 0, 0, 0], "Ni from the precursor alone, with no sink for its carbon": [0, 0, 0, 0, 0, 0, 0], "Ni from the precursor alone, if its residues can form solids, and its carbon graphite, with no barrier": [0, 0, 0, 0, 0, 0, 0], "C left in broken ligands by its first dose": [0, 0, 0, 0, 0, 0, 0], "at_400_°C_where_the_cycles_give_no_growth": {"left_on_each_nm2": {}}}, "rev-vdW-DF2, if every adsorbate crowds every other": {"50 to 650 °C": "no growth of Ni, with solid C favoured"}}, "one_simulated_cycle": {"about": "Cycle 7 of rev-vdW-DF2's simulation at 400 °C, on each nm². Only the largest amounts are given.", "doses": [{"dose": "Ni(acac)2", "gases_given_off_less_taken_up": {"H2(g)": 0.013}, "left_after_its_purge": {"C2*": 4.7, "C*": 0.093}}, {"dose": "CH3CH2OH", "gases_given_off_less_taken_up": {"CH3CH2OH(g)": -0.36, "H2(g)": 0.35, "CH3CHO(g)": 0.19, "CH2CHOH(g)": 0.17}, "left_after_its_purge": {"C2*": 4.7, "C*": 0.093}}]}, "simulated_window_up_to_400_°C": {"rev-vdW-DF2": "none", "r²SCAN+rVV10": "none", "optB88-vdW": "none", "RPBE": "none", "agreement": "No functional has one.", "rev-vdW-DF2, if every adsorbate crowds every other": "none"}}